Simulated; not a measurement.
{"formula": "Nb5Ru6Ge", "space_group": "Immm", "property": "relaxed structure and formation energy", "method": {"name": "r²SCAN", "program": "dft", "known_error": "On alloys and other crystals with few anions or none in our tests, it missed measured formation enthalpies by 0.05 eV per atom and volumes by 1.5% on average. Its competing phases and elements may have used any of our builds. Put on one zero, their energies agreed within 0.13 meV per atom in nine of ten, but about one magnetic run in fifty ended in another state."}, "notes": ["A learned potential took the relaxation's first steps, and DFT finished it. No distortion of lower symmetry was looked for, except any that an order of spins or orbitals brings, so the crystal may be unstable against one.", "The hull is built from a list of measured and predicted phases of these elements, in the same method. Most of those were relaxed by a learned potential and then loosely by DFT, which in a few left the potential's cell as it was.", "In our tests the cohesive energies of 22 transition metals missed by 0.4 eV per atom on average, and a compound carries its elements' errors in proportion.", "The states at the Fermi level are averaged over about 0.1 eV.", "A label such as Nb1 counts that element's sites, in the structure's order.", "The formation energy is relative to bcc Nb, hcp Ru and diamond Ge.", "Our list of phases has no other structure of this formula, so none was compared."], "values": {"formation_energy_eV_per_atom": -0.327, "energy_above_hull_meV_per_atom": 24, "cohesive_energy_eV_per_atom": 6.48, "band_gap_eV": 0.0, "states_at_fermi_level_per_eV_per_atom": 0.76, "unenhanced_sommerfeld_coefficient_mJ_per_K2_per_mol_of_atoms": 1.79, "density_g_per_cm3": 10.3, "volume_Å3_per_atom": 15.36, "magnetic_order": "none", "dimensions_of_bonding": 3, "is_polar": false, "nearest_neighbours_Å": {"Ru–Ge": 2.61, "Nb–Ru": 2.65}, "neighbours": {"Nb1": "8 Ru (4 at 2.80 and 4 at 2.86 Å) and 4 Nb at 2.85 Å [cuboctahedron]", "Nb2": "8 Ru (4 at 2.65, 2 at 2.67 and 2 at 2.71 Å), 2 Ge at 3.08 Å and 4 Nb (2 at 3.13 and 2 at 3.39 Å)", "Nb3": "8 Ru (2 at 2.66, 4 at 2.82 and 2 at 2.83 Å) and 6 Nb (2 at 2.85, 2 at 3.13 and 2 at 3.39 Å)", "Ru1": "2 Ge at 2.61 Å, 6 Nb (2 at 2.66, 2 at 2.67 and 2 at 2.86 Å) and 5 Ru (1 at 2.96 and 4 at 3.03 Å)", "Ru2": "1 Ge at 2.65 Å, 7 Nb at 2.65 to 2.83 Å and 5 Ru (2 at 3.01, 2 at 3.03 and 1 at 3.12 Å)", "Ge": "8 Ru (4 at 2.61 and 4 at 2.65 Å) and 4 Nb at 3.08 Å"}, "lowest_mixture_of_other_formulas": [{"formula": "NbRu", "space_group": "Immm", "share_of_atoms": 0.542, "formation_energy_eV_per_atom": -0.309, "structure_is_by_analogy": true}, {"formula": "Nb2Ru3Ge2", "space_group": "R3m", "share_of_atoms": 0.292, "formation_energy_eV_per_atom": -0.464, "structure_is_from": "OQMD"}, {"formula": "Nb3Ru5", "space_group": "Pbam", "share_of_atoms": 0.167, "formation_energy_eV_per_atom": -0.292, "structure_is_from": "our own calculations"}], "energy_above_that_mixture_meV_per_atom": 24}, "structure": {"cell": {"a": 4.29, "b": 6.738, "c": 12.752}, "sites": [["Nb", "2a", 0, 0, 0], ["Nb", "4i", 0, 0, 0.3261], ["Nb", "4j", 0.5, 0, 0.1474], ["Ru", "4h", 0, 0.2197, 0.5], ["Ru", "8l", 0, 0.2686, 0.1677], ["Ge", "2d", 0.5, 0, 0.5]], "relaxed_in": "r²SCAN", "before_relaxation": {"source": "a calculated one from the Alexandria database", "space_group": "Immm", "cell": {"a": 4.314, "b": 6.831, "c": 12.82}, "sites": [["Nb", "2a", 0, 0, 0], ["Nb", "4i", 0, 0, 0.325], ["Nb", "4j", 0.5, 0, 0.148], ["Ru", "4h", 0, 0.2202, 0.5], ["Ru", "8l", 0, 0.2673, 0.1673], ["Ge", "2d", 0.5, 0, 0.5]]}}, "notes_on_the_results": {"notes": ["The relaxed crystal is itself among the listed phases, one from Alexandria.", "No lower state came from starting with parallel spins."]}, "run_times": {"relaxation_and_ground_state": ["The learned potential PET-MAD, first guess at the structure, which DFT may not use (12 atoms): 18 s on 4 vCPUs (AMD EPYC).", "r²SCAN single point, 5 runs (12 atoms): from 15 s (192 k-points, light settings) to 33 s (480 k-points) on 4 vCPUs (AMD EPYC), summing to 1.9 min.", "r²SCAN relaxation (12 atoms, 192 k-points, 7 steps): 12 s on 16 vCPUs (AMD EPYC).", "r²SCAN single point with band energies (12 atoms, 243 k-points, bands at 192 k-points): 13 s on 16 vCPUs (AMD EPYC).", "Together these used 15 vCPU-minutes."]}}